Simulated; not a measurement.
{"formula": "KAgCrBr6", "space_group": "P312", "property": "band gap", "method": {"name": "HSE06, without phonons or spin–orbit coupling", "program": "The DFT code, with its own PAW data", "known_error": "In our tests on 44 magnetic insulators of 3d metals, HSE06 missed the measured gap, mostly an edge of absorption, by 0.7 eV on average, and was usually too wide."}, "notes": ["HSE06 can hold up moments and open a false gap in a compound that is really a metal, as many with one d electron or a mixed valence are.", "The remaining notes are on the crystal's structure and ground state.", "r²SCAN+U+rVV10 can choose the wrong magnetic order, or give one to a crystal that really has none."], "caution": "The crystal's structure or ground state is in some doubt; see the notes after the results.", "values": {"band_gap_eV": 0.23, "gap_type": null, "least_direct_gap_eV": null, "sizes_of_the_largest_moments_within_atomic_spheres_μB": {"Cr": 3.02, "Ag": 0.29, "Br": 0.18}}, "structure": {"cell": {"a": 6.847, "c": 6.838}, "sites": [["K", "1a", 0, 0, 0], ["Ag", "1d", "1/3", "2/3", 0.5], ["Cr", "1f", "2/3", "1/3", 0.5], ["Br", "6l", 0.3843, 0.0244, 0.7171]], "relaxed_in": "r²SCAN+U+rVV10 (U = 1 eV on Cr)", "starting_structure": "a calculated one from the Alexandria database"}, "ground_state": {"method": "r²SCAN+U+rVV10", "program": "dft", "energy_above_hull_meV_per_atom": 81, "band_gap_eV": 0.0, "magnetic_order": "ferrimagnetic"}, "notes_on_the_results": {"notes": ["By itself the majority spin has a gap of 0.23 eV, and the minority spin one of 4.12.", "The band edges were sought over the whole zone, but the least direct gap wasn't.", "HSE06's state is the lowest that the DFT code found in a search among other orbitals, spin states and valences, in the ground state's cell and magnetic order.", "It lies 8.0 meV per atom below the state that HSE06 reaches without a search, which has no gap.", "Its electrons have less symmetry than the structure, which wasn't relaxed in that state.", "A distortion would probably widen the gap.", "The search can miss a lower state, and doesn't try orders of the charges or orbitals that need a larger cell.", "The gap is from a k-mesh of 64 points, and changes by under 1% on one of 216.", "The remaining notes are on the crystal's structure and ground state.", "The crystal comes out as a metal with its U, which suits insulators: a U favours moments, and an order of charges or orbitals that would open a gap can be missed."]}, "run_times": {"this_property": ["HSE06 single point (9 atoms, 4×4×4 k-mesh, spin-polarised): 52 s on 16 vCPUs (Intel Xeon).", "HSE06 search for a lower state of the electrons (9 atoms, 4×4×4 k-mesh, spin-polarised): 10 min on 16 vCPUs (Intel Xeon).", "HSE06 single point with a search for the band edges (9 atoms, 4×4×4 k-mesh, spin-polarised): 82 s on 16 vCPUs (Intel Xeon).", "HSE06 single point with a search for the band edges, on a denser k-mesh (9 atoms, 6×6×6 k-mesh, spin-polarised): 3.7 min on 16 vCPUs (Intel Xeon).", "Together these used 4.2 vCPU-hours."]}}